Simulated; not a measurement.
{"conductor": "Au (fcc)", "boundary": "Σ59 (553)[1-10] symmetric tilt boundary", "disorientation_deg": 46.0, "series": ["The resistance of grain boundaries in Au (fcc): symmetric tilt about [1-10]", "The resistance of the Σ59 (553)[1-10] symmetric tilt boundary in cubic conductors"], "method": "Landauer transmission at zero bias between two semi-infinite perfect crystals, from plane-wave PAW DFT in our DFT code, in r²SCAN, PBEsol, LAK (the meta-GGA of Lebeda, Aschebrock and Kümmel) and PBEsol+SOC (with spin–orbit coupling), all on one structure. The junction's potential comes from a slab of 101 atoms, with about 15 Å or more of each crystal, k-points that span 38 Å or more, a Gaussian smearing of 0.1 eV and no search for lower electronic states. Each crystal's potential comes from a bulk run of its own. The plane waves fade out smoothly around 420 eV in r²SCAN, 330 eV in PBEsol, 570 eV in LAK and 330 eV in PBEsol+SOC. The conductance per area, G, is averaged over the electrons' energies at 300 K, with the atoms at rest, and is summed over 1,215 inequivalent k-points in r²SCAN, which the program refined. With G₁ and G₂ the perfect crystals' ballistic conductances, the specific resistance is 1/G − (1/G₁ + 1/G₂)/2, a formula that takes the arriving electrons' directions to be randomised. 1 fΩ m² is 10⁻¹⁵ Ω m². In r²SCAN, PBEsol, LAK and PBEsol+SOC we left out the program's second self-consistent run, at 300 K and on refined k-points.", "structure_found_by": "The clean boundary is flat, ordered and at 0 K. 4,604 trials on interatomic potentials, ranked by the learned potential PET-MAD, proposed its forms. r²SCAN relaxed the best in a periodic bicrystal, whose boundaries are about 13 Å apart, and this is the lowest that ended soundly, or the simplest that ties with it. It was then set between two perfect crystals at r²SCAN's lattice, which were held at the offset of that bicrystal's grains, and r²SCAN relaxed the 25 Å between them again, in a slab with about 7 Å or more of each.", "tests": "On 15 ordered grain boundaries in 11 conductors, 25 Å of each crystal in the slab changed the resistance by at most 0.5%. Relaxing a region about 10 Å thicker around each of those boundaries changed its resistance by at most 2%. As a second code, SIESTA with TBtrans repeated 200 of our smaller ordered boundaries in PBEsol, on the same structures and by the same formula. Of those, 95 had a guest, and 183 were drawn at random. It gave no result on 2 more. Our DFT code's whole resistance differed from SIESTA's by a median 1.3%, and by at most 20%.", "lab_check": "This method missed its lab check. As a share of what measured polycrystals show for each boundary crossed, which is itself uncertain by up to twofold, the median resistance of clean coincidence boundaries was about 90% in Al, 20% in Cu and 20% in Ni. Against less certain measurements it was about 50% in Au and 80% in Mo. Aluminium's coherent twin resisted 9 times as much as in its one measurement, in each of two programs. Earlier studies by this method missed too, as real boundaries in bulk metals resisted more than the calculated ones.", "results": {"r²SCAN": {"specific_resistance_fOhm_m2": 0.292, "conductance_per_fOhm_m2": 0.6898, "perfect_crystal's_ballistic_conductance_per_fOhm_m2": 0.864, "percent_of_channels_reflected": 20.2, "program's_estimate_of_the_k_sum's_error_in_the_conductance_percent": 0.1}, "PBEsol": {"specific_resistance_fOhm_m2": 0.305, "conductance_per_fOhm_m2": 0.6818, "perfect_crystal's_ballistic_conductance_per_fOhm_m2": 0.861, "percent_of_channels_reflected": 20.8, "program's_estimate_of_the_k_sum's_error_in_the_conductance_percent": 0.2}, "LAK": {"specific_resistance_fOhm_m2": 0.281, "conductance_per_fOhm_m2": 0.6974, "perfect_crystal's_ballistic_conductance_per_fOhm_m2": 0.867, "percent_of_channels_reflected": 19.6, "program's_estimate_of_the_k_sum's_error_in_the_conductance_percent": 0.1}, "PBEsol+SOC": {"specific_resistance_fOhm_m2": 0.33, "conductance_per_fOhm_m2": 0.6695, "perfect_crystal's_ballistic_conductance_per_fOhm_m2": 0.859, "percent_of_channels_reflected": 22.1, "program's_estimate_of_the_k_sum's_error_in_the_conductance_percent": 0.3}}, "range_across_methods_as_percent_of_their_mean": 16.4, "resistivity_that_one_such_boundary_across_a_line_every_10_nm_would_add_uOhm_cm": {"r²SCAN": 2.92, "PBEsol": 3.05, "LAK": 2.81, "PBEsol+SOC": 3.3}, "copper_calculated_likewise": {"boundary": "Σ59 (553)[1-10] symmetric tilt boundary", "specific_resistance_fOhm_m2": {"r²SCAN": 0.211, "PBEsol": 0.21, "LAK": 0.215}, "this_boundary's_over_that": {"r²SCAN": 1.4, "PBEsol": 1.5, "LAK": 1.3}}, "the_boundary": {"about": "In r²SCAN, for the clean boundary in the periodic bicrystal. A bond joins atoms within 3.52 Å. An atom is disturbed if its neighbours lie, as a root mean square, over a tenth of the shortest bond from their places in either grain.", "lattice_constants_A": [4.124, 4.124, 4.124], "energy_J_m2": 0.349, "excess_volume_A3_per_A2": 0.35, "repeat's_area_A2": 32.7, "the_boundary's_plane_is": "no mirror or glide plane", "disturbed_atoms_per_nm2": 30.6, "net_bonds_missing_per_nm2": 18.4, "shortest_distances_A": {"bicrystal": {"Au–Au": 2.73}, "bulk": {"Au–Au": 2.92}}}, "its_electrons": {"method": "r²SCAN", "percent_reflected_at_0.15_eV_below_the_Fermi_level_at_it_and_0.15_eV_above": [20, 20, 21], "least_and_most_Bader_charge_e": {"between_the_crystals": {"Au": [-0.03, 0.01]}, "in_the_lower_crystal": {"Au": 0.0}}}, "structure": {"repeat_in_the_plane_A": [[2.9164, 0.0, 0.0], [-1.4582, 11.2008, 0.0]], "lower_crystal": {"fills_the_heights_below_A": 0.661, "vectors_A": [[-2.9164, 0.0, 0.0], [1.4582, -11.2008, 0.0], [-1.4582, 2.468, 0.537]], "atoms_A": [["Au", -0.729, 9.01, 6.299]]}, "atoms_between_A": [["Au", -0.729, 6.742, 0.931], ["Au", 0.729, 9.206, 1.467], ["Au", 0.729, 0.47, 2.003], ["Au", 2.187, 2.947, 2.534], ["Au", 0.729, 5.426, 3.073], ["Au", -0.729, 7.891, 3.629], ["Au", 0.729, 10.348, 4.162], ["Au", 0.729, 1.626, 4.678], ["Au", 2.187, 4.116, 5.211], ["Au", 0.729, 6.582, 5.779], ["Au", -0.729, 9.036, 6.341], ["Au", 2.187, 0.291, 6.824], ["Au", 0.729, 2.803, 7.327], ["Au", 2.187, 5.29, 7.918], ["Au", 0.729, 7.731, 8.497], ["Au", -0.729, 10.195, 9.06], ["Au", 2.187, 1.426, 9.419], ["Au", 0.729, 4.016, 10.031], ["Au", -0.729, 6.391, 10.717], ["Au", 0.729, 8.869, 11.204], ["Au", -0.729, 11.195, 11.903], ["Au", 2.187, 2.532, 11.907], ["Au", 0.729, 6.907, 13.137], ["Au", 2.187, 4.523, 13.793], ["Au", 0.729, 1.993, 14.272], ["Au", 0.729, 10.711, 14.419], ["Au", -0.729, 8.375, 15.099], ["Au", 0.729, 5.924, 15.853], ["Au", 2.187, 3.358, 16.405], ["Au", 0.729, 0.845, 16.832], ["Au", 0.729, 9.623, 17.271], ["Au", -0.729, 7.208, 17.954], ["Au", 0.729, 4.713, 18.495], ["Au", 2.187, 2.197, 19.017], ["Au", -0.729, 10.922, 19.486], ["Au", 0.729, 8.495, 20.069], ["Au", -0.729, 6.02, 20.638], ["Au", 0.729, 3.538, 21.148], ["Au", 2.187, 1.056, 21.671], ["Au", -0.729, 9.806, 22.215], ["Au", 0.729, 7.339, 22.771], ["Au", 2.187, 4.855, 23.306], ["Au", 0.729, 2.386, 23.83], ["Au", 0.729, 11.123, 24.371], ["Au", -0.729, 8.657, 24.91]], "upper_crystal": {"fills_the_heights_above_A": 25.177, "vectors_A": [[2.9164, 0.0, 0.0], [-1.4582, 11.2008, 0.0], [1.4582, -2.468, 0.537]], "atoms_A": [["Au", 2.187, 2.191, 19.002]]}}, "run_times": ["r²SCAN relaxation between two leads, in our DFT code (71 atoms): 54 s on 32 vCPUs (AMD EPYC).", "r²SCAN transmission in our DFT code (101 atoms): 1,145 s on 32 vCPUs (AMD EPYC).", "PBEsol transmission in our DFT code (101 atoms): 1,066 s on 32 vCPUs (AMD EPYC).", "LAK transmission in our DFT code (101 atoms): 1,542 s on 32 vCPUs (AMD EPYC).", "PBEsol+SOC transmission in our DFT code (101 atoms): 500 s on one H100."]}